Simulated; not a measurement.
{"formula": "TiMnRhAl", "space_group": "I-4m2", "property": "orbital make-up of the electronic states", "method": {"name": "r²SCAN, with Löwdin's projections of the states", "program": "our DFT code", "known_error": "In our tests on 61 crystals, our DFT code and VASP agreed within 0.05 eV on a centre and 1 point on a share nine times in ten, but another choice of orbitals often changes a share by 10 to 60% of itself, and typically moves a centre by 0.1 eV, or by 0.3 for an early metal's d and 0.7 for a metal's p."}, "notes": ["Our DFT code projects the states on free atoms' orbitals, made orthogonal by Löwdin's method, and our own script averages over energy, so counts and shares are approximate.", "A shell's centre is the mean energy of the middle 80% of its filled states, over all its element's atoms, and its marks are the means around their 10% and 90% points. Its count includes its share of the bonds, so a formally empty shell has one too.", "Energies are from the valence-band top, and states are counted down to −12 eV, or −17 for Ti 3d and Al 3p. A shell may have gaps between its marks, so its centre is a mean and needn't be a level. Weight in a distant band can pull a mark far out, and the centre too.", "The shares of the highest filled and the lowest empty state are means over any states that are degenerate with them. Those within 0.3 eV can differ, since a flatter band nearby can outweigh that state.", "The rest of the states lies in shells that aren't named, such as most elements' outer s, or in no orbital, as between the atoms. Most metals' empty p shells aren't projected on, so their neighbours' counts and shares take in part of that weight.", "The remaining notes are on the crystal's structure and ground state.", "r²SCAN can choose the wrong magnetic order, or give one to a crystal that really has none."], "caution": "The crystal's structure or ground state is in some doubt; see the notes after the results.", "values": {"filled_shells": {"Ti 3d": {"electrons_per_atom": 2.9, "centre_eV": -2.25, "lower_mark_eV": -4.9, "upper_mark_eV": -0.3}, "Mn 3d": {"electrons_per_atom": 5.7, "centre_eV": -2.93, "lower_mark_eV": -4.5, "upper_mark_eV": -0.8}, "Rh 4d": {"electrons_per_atom": 8.3, "centre_eV": -3.34, "lower_mark_eV": -4.8, "upper_mark_eV": -1.9}, "Al 3p": {"electrons_per_atom": 2.7, "centre_eV": -3.31, "lower_mark_eV": -5.6, "upper_mark_eV": -0.8}}, "shares_within_0.3_eV_of_the_valence_band_top_percent": {"Ti 3d": 35, "Mn 3d": 33, "Rh 4d": 13, "Al 3p": 13, "the rest": 6}, "shares_within_0.3_eV_of_the_conduction_band_bottom_percent": {"Mn 3d": 43, "Ti 3d": 34, "Rh 4d": 11, "Al 3p": 4, "the rest": 8}, "shares_of_the_highest_filled_state_percent": {"Mn 3d": 38, "Ti 3d": 38, "Rh 4d": 10, "Al 3p": 9, "the rest": 5}, "shares_of_the_lowest_empty_state_percent": {"Ti 3d": 45, "Mn 3d": 37, "Rh 4d": 6, "Al 3p": 3, "the rest": 9}}, "structure": {"cell": {"a": 4.413, "c": 5.89}, "sites": [["Ti", "2a", 0, 0, 0], ["Mn", "2c", 0, 0.5, 0.25], ["Rh", "2d", 0, 0.5, 0.75], ["Al", "2b", 0, 0, 0.5]], "relaxed_in": "r²SCAN", "starting_structure": "a calculated one from the Open Quantum Materials Database"}, "ground_state": {"method": "r²SCAN", "program": "our DFT code", "energy_above_hull_meV_per_atom": 27, "magnetic_order": "antiferromagnetic"}, "notes_on_the_results": {"notes": ["The remaining notes are on the crystal's structure and ground state.", "The crystal's relaxation began in space group F-43m with 4 atoms in the primitive cell, and didn't keep that symmetry.", "Calculated moments can open a gap as narrow as this crystal's in one that is really a metal, as r²SCAN's do in TaSe₂, though a real gap may also be wider."]}, "run_times": {"this_property": ["Our DFT code, r²SCAN single point with density of states (16 atoms, 6×6×6 k-mesh, 10×10×10 k-mesh for the density of states, spin-polarised): 59 s on 16 vCPUs (AMD EPYC)."]}}